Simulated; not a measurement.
{"formula": "SnSi2O6", "space_group": "C2/c", "property": "dielectric response", "method": {"name": "r²SCAN perturbation theory, at 0 K", "program": "dft", "known_error": "In our tests against measurements, in r²SCAN, electronic permittivities of main-group and closed-shell compounds were typically 4% too high (65 crystals), and static ones under 20 were 4% off (85, mostly measured at room temperature)."}, "notes": ["The indices and the reflectance, at normal incidence, hold well below the gap and above the vibrations, and the polarisability is by Clausius and Mossotti's relation. A single permittivity is a mean over directions, and the single index and the reflectance follow from the mean electronic permittivity. The principal indices are listed lowest first, and the birefringence is their spread.", "Tensors have x along a and y in the plane of a and b, and a Born tensor is that of the atom at its site's listed position, with a row for each direction of the field. An element's sites are numbered in the structure's order.", "The listed frequencies are harmonic, at Γ and transverse, with each degenerate set given once. Stability away from Γ wasn't calculated.", "The values leave out spin–orbit coupling.", "The remaining notes are on the crystal's structure and ground state.", "The gap in r²SCAN is typically 20 to 30% too narrow, by our tests."], "structure": {"cell": {"a": 9.703, "b": 8.918, "c": 5.355, "beta": 109.58}, "sites": [["Sn", "4e", 0, 0.1085, 0.25], ["Si", "8f", 0.1982, 0.4163, 0.2387], ["O", "8f", 0.1195, 0.0689, 0.6461], ["O", "8f", 0.143, 0.4934, 0.462], ["O", "8f", 0.1474, 0.2452, 0.1973]], "relaxed_in": "r²SCAN", "starting_structure": "a calculated one from the Materials Project"}, "values": {"static_permittivity": 6.65, "electronic_permittivity": 2.9, "ionic_permittivity": 3.75, "refractive_index": 1.7, "principal_refractive_indices": [1.697, 1.703, 1.709], "birefringence": 0.011, "reflectance_below_the_gap": 0.068, "electronic_polarisability_Å3_per_formula_unit": 10.1, "static_permittivity_tensor": [[6.43, 0, 0.39], [0, 6.88, 0], [0.39, 0, 6.64]], "electronic_permittivity_tensor": [[2.92, 0, 0], [0, 2.88, 0], [0, 0, 2.9]], "born_charges_e": [{"site": "Sn", "mean": 4.06, "tensor": [[4.15, 0, -0.03], [0, 4.08, 0], [-0.08, 0, 3.95]]}, {"site": "Si", "mean": 3.46, "tensor": [[3.34, 0.72, 0], [0.25, 3.51, 0.12], [0.02, 0.03, 3.54]]}, {"site": "O1", "mean": -1.9, "tensor": [[-2.26, -0.47, -0.29], [-0.4, -1.46, 0.24], [-0.25, 0.3, -1.99]]}, {"site": "O2", "mean": -1.79, "tensor": [[-1.48, 0.24, 0.32], [0.23, -1.57, -0.74], [0.27, -0.77, -2.32]]}, {"site": "O3", "mean": -1.8, "tensor": [[-1.67, -0.85, -0.01], [-0.66, -2.52, -0.08], [0, -0.12, -1.21]]}], "infrared_active_frequencies_cm-1": [129, 155, 196, 222, 233, 295, 304, 368, 371, 393, 412, 460, 492, 503, 571, 595, 641, 778, 797, 805, 1033, 1051, 1071, 1117], "permittivity_that_each_adds": [0.07, 0.6, 0.28, 0.37, 0.03, 0.3, 0.0, 0.07, 0.0, 0.18, 0.26, 0.05, 0.46, 0.07, 0.01, 0.1, 0.11, 0.0, 0.35, 0.0, 0.15, 0.04, 0.19, 0.08], "other_optical_frequencies_cm-1": [126, 130, 145, 164, 171, 212, 216, 268, 292, 332, 349, 374, 389, 393, 465, 505, 554, 563, 589, 683, 808, 838, 905, 1010, 1057, 1075, 1121], "highest_polar_longitudinal_frequency_cm-1": 1210}, "ground_state": {"method": "r²SCAN", "program": "dft", "energy_above_hull_meV_per_atom": 52, "magnetic_order": "none"}, "notes_on_the_results": {"notes": ["Of the 3.75 that the ions add to the mean permittivity, 0.60 comes from the vibration at 155 cm⁻¹ (kinetic energy 57% O, 28% Sn and 15% Si), 0.46 from that at 492 cm⁻¹ (78% O and 13% Si) and 0.37 from that at 222 cm⁻¹ (56% O, 32% Sn and 12% Si). The polar vibrations' mean frequency, weighted by what each adds and taken over inverse squares, is 269 cm⁻¹. That leaves out those under 155 cm⁻¹, which together add only 0.07.", "The lowest optical vibration's kinetic energy is 84% O and 15% Si, and the highest one's 86% O and 14% Si.", "The structure's symmetry forbids piezoelectricity."]}, "run_times": {"this_property": ["r²SCAN DFPT Γ-point phonons, permittivity and Born charges with their ground state (18 atoms, 45 k-points, further k-points of its own for the field's response): 30 s on 16 vCPUs (AMD EPYC)."]}}